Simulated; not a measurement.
{"formula": "Y2Zn5Al3", "space_group": "Ibam", "property": "relaxed structure and formation energy", "method": {"name": "r²SCAN", "program": "dft", "known_error": "On alloys and other crystals with few anions or none in our tests, it missed measured formation enthalpies by 0.05 eV per atom and volumes by 1.5% on average. Its competing phases and elements may have used any of our builds. Put on one zero, their energies agreed within 0.13 meV per atom in nine of ten, but about one magnetic run in fifty ended in another state."}, "notes": ["A learned potential took the relaxation's first steps, and DFT finished it. No distortion of lower symmetry was looked for, except any that an order of spins or orbitals brings, so the crystal may be unstable against one.", "The hull is built from a list of measured and predicted phases of these elements, in the same method. Most of those were relaxed by a learned potential and then loosely by DFT, which in a few left the potential's cell as it was.", "In our tests the cohesive energies of 22 transition metals missed by 0.4 eV per atom on average, and a compound carries its elements' errors in proportion.", "The states at the Fermi level are averaged over about 0.1 eV.", "A label such as Zn1 counts that element's sites, in the structure's order.", "The formation energy is relative to hcp Y (ferromagnetic in r²SCAN, unlike the real metal; the moments lower that metal by about 40 meV per Y atom), hcp Zn and fcc Al.", "Our list of phases has no other structure of this formula, so none was compared."], "values": {"formation_energy_eV_per_atom": -0.415, "energy_above_hull_meV_per_atom": 28, "cohesive_energy_eV_per_atom": 3.05, "band_gap_eV": 0.0, "states_at_fermi_level_per_eV_per_atom": 0.33, "unenhanced_sommerfeld_coefficient_mJ_per_K2_per_mol_of_atoms": 0.77, "density_g_per_cm3": 5.36, "volume_Å3_per_atom": 18.16, "magnetic_order": "none", "dimensions_of_bonding": 3, "is_polar": false, "nearest_neighbours_Å": {"Zn–Al": 2.42, "Zn–Zn": 2.49, "Y–Zn": 3.14}, "neighbours": {"Y": "10 Zn at 3.14 to 3.38 Å and 6 Al (3 at 3.17, 1 at 3.20 and 2 at 3.39 Å)", "Zn1": "4 Al at 2.52 Å, 4 Zn (2 at 2.92 and 2 at 3.03 Å) and 4 Y at 3.33 Å [distorted cuboctahedron]", "Zn2": "5 Zn (2 at 2.49, 2 at 2.92 and 1 at 3.03 Å), 3 Al (2 at 2.53 and 1 at 2.82 Å) and 4 Y (2 at 3.35 and 2 at 3.38 Å) [distorted cuboctahedron]", "Zn3": "3 Al (1 at 2.42 and 2 at 2.55 Å), 2 Zn at 2.49 Å and 4 Y (1 at 3.14 and 3 at 3.16 Å)", "Al1": "6 Zn (4 at 2.55 and 2 at 2.82 Å), 2 Al at 2.92 Å and 4 Y at 3.39 Å [distorted cuboctahedron]", "Al2": "5 Zn (1 at 2.42, 2 at 2.52 and 2 at 2.53 Å) and 4 Y (3 at 3.17 and 1 at 3.20 Å)"}, "lowest_mixture_of_other_formulas": [{"formula": "YZn2Al2", "space_group": "I4/mmm", "share_of_atoms": 0.75, "formation_energy_eV_per_atom": -0.467, "structure_is_by_analogy": true}, {"formula": "Y3Zn11", "space_group": "Immm", "share_of_atoms": 0.175, "formation_energy_eV_per_atom": -0.381, "structure_is_from": "the Materials Project"}, {"formula": "YZn5", "space_group": "P6/mmm", "share_of_atoms": 0.075, "formation_energy_eV_per_atom": -0.345, "structure_is_from": "the Materials Project"}], "energy_above_that_mixture_meV_per_atom": 28}, "structure": {"cell": {"a": 10.612, "b": 11.703, "c": 5.848}, "sites": [["Y", "8j", 0.2463, 0.1247, 0], ["Zn", "4a", 0, 0, 0.25], ["Zn", "8g", 0, 0.2586, 0.25], ["Zn", "8j", 0.1404, 0.3751, 0], ["Al", "4b", 0.5, 0, 0.25], ["Al", "8j", 0.1319, 0.8716, 0]], "relaxed_in": "r²SCAN", "before_relaxation": {"source": "a calculated one from the Alexandria database", "space_group": "Ibam", "cell": {"a": 10.698, "b": 11.789, "c": 5.898}, "sites": [["Y", "8j", 0.2465, 0.1246, 0], ["Zn", "4a", 0, 0, 0.25], ["Zn", "8g", 0, 0.2579, 0.25], ["Zn", "8j", 0.1407, 0.3758, 0], ["Al", "4b", 0.5, 0, 0.25], ["Al", "8j", 0.1329, 0.8716, 0]]}}, "notes_on_the_results": {"notes": ["The relaxed crystal is itself among the listed phases, one from Alexandria.", "No lower state came from starting with parallel or opposed spins."]}, "run_times": {"relaxation_and_ground_state": ["The learned potential PET-MAD, first guess at the structure, which DFT may not use (20 atoms): 17 s on 4 vCPUs (AMD EPYC).", "r²SCAN single point, 11 runs: from 23 s to 66 s (both of those: 20 atoms, 96 k-points, spin-polarised, light settings) on 4 vCPUs, summing to 6.8 min.", "r²SCAN relaxation (20 atoms, 144 k-points, 5 steps): 45 s on 4 vCPUs (AMD EPYC).", "r²SCAN relaxation (20 atoms, 288 k-points, 4 steps): 21 s on 16 vCPUs (AMD EPYC).", "r²SCAN single point with band energies (20 atoms, 144 k-points, bands at 122 k-points): 1.7 min on 4 vCPUs (Intel Xeon Platinum 8488C).", "Together these used 44 vCPU-minutes."]}}